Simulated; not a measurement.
{"formula": "Ti2Zn2Al", "space_group": "Cmmm", "property": "a calculation that gave no result", "of": {"calculation": "the spins' linear response", "settings": {"transition": "Curie", "functional": "r2SCAN"}}, "method": {"name": "the spins' linear response, for the crystal as relaxed in r²SCAN", "program": "dft"}, "notes": ["The remaining notes are on the crystal's structure and ground state.", "r²SCAN can give a metal moments that are too large, or that the real one lacks, and can choose the wrong order."], "caution": "The crystal's structure or ground state is in some doubt; see the notes after the results.", "structure": {"cell": {"a": 4.186, "b": 12.892, "c": 2.859}, "sites": [["Ti", "4i", 0, 0.1058, 0], ["Zn", "4j", 0, 0.2991, 0.5], ["Al", "2c", 0.5, 0, 0.5]], "relaxed_in": "r²SCAN", "starting_structure": "a calculated one from the Alexandria database"}, "ground_state": {"method": "r²SCAN", "program": "dft", "energy_above_hull_meV_per_atom": 21, "magnetic_order": "ferromagnetic", "kind_of_order_is_decided_in_this_method": false}, "notes_on_the_results": {"notes": ["The calculation in r²SCAN gave no ordering temperature. The response couldn't be completed, as happens where a moment dies on the finer mesh or the state is unstable, so there are no values.", "The remaining notes are on the crystal's structure and ground state.", "The magnetic order is undecided, since the lowest states are too close to rank with confidence."]}, "run_times": {"this_calculation": ["r²SCAN single point (5 atoms, 224 k-points, spin-polarised, light settings): 8 s on 4 vCPUs (AMD EPYC).", "r²SCAN single point with exchange couplings, stopped by an error (5 atoms, 1,152 k-points, spin-polarised): 56 s on 16 vCPUs (Intel Xeon).", "Together these used 15 vCPU-minutes."]}}